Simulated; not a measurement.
{"subject": "Ge with Mg on 1.56% of the Ge sites (6.8×10²⁰ cm⁻³)", "series": ["Dopants on 1.56% of the Ge sites of Ge (6.8×10²⁰ cm⁻³)", "Mg in Ge"], "host": {"name": "Ge", "space_group": "Fd-3m", "conventional_vectors_ang": {"a": [5.676, 0.0, 0.0], "b": [0.0, 5.676, 0.0], "c": [0.0, 0.0, 5.676]}, "about": "Its lattice was relaxed beforehand in our DFT code, with r²SCAN. Its conduction edge is taken at L, whose valleys hold nearly all of its electrons, though at this lattice most of these methods put the valley at Γ a little lower.", "conduction_edge_at": "L", "valence_edge_at": "Γ"}, "cell": {"about": "One neutral dopant in a periodic cell with the undoped lattice, so the dopants form an ordered array, all of them substitutional, with no pairs, clusters or compensating defects. It doesn't show whether so much can be dissolved, or how much of it would be active in a real sample. In particular, one neutral dopant can't form a negative DX centre by taking another's electron.", "formula": "Ge63Mg", "nearest_dopants_apart_ang": 11.4, "vectors_ang": [[11.353, 0.0, 0.0], [0.0, 11.353, 0.0], [0.0, 0.0, 11.353]]}, "structure": {"method": "r²SCAN in VASP 6.6.1 (our patched build), on a k-mesh of 3×3×3, through Γ, with our own optimiser. PBEsol first relaxed 6 starts with no symmetry in a cell of 64 atoms: the dopant on its site, with its neighbours moved out or in, with a bond broken in either of two ways, and shaken. r²SCAN then relaxed the lowest few there, each with the symmetry that it nearly had, and the best once more with no symmetry and a bond stretched. A form with less symmetry is taken only if it's lower by about 0.03 eV. In r²SCAN, a dopant whose valence differs from the replaced atom's began with a moment, and unless one is given lost it, or was lower without it. A hybrid's own relaxation, which wasn't run, might trap a carrier that this leaves free.", "site": "Ge site, beside 4 Ge", "point_group": "-43m", "keeps_the_site's_symmetry": true, "dopant's_move_ang": 0.0, "bonds_ang": ["Ge 2.535", "Ge 2.535", "Ge 2.535", "Ge 2.535"], "the_replaced_atom's_bonds_ang": ["Ge 2.458", "Ge 2.458", "Ge 2.458", "Ge 2.458"], "atoms_near_the_dopant_ang": ["Mg 0.000 0.000 0.000", "Ge -1.464 -1.464 -1.464", "Ge -1.464 1.464 1.464", "Ge 1.464 -1.464 1.464", "Ge 1.464 1.464 -1.464", "Ge -0.020 2.849 2.849", "Ge 0.020 2.849 -2.849", "Ge 0.020 -2.849 2.849", "Ge -0.020 -2.849 -2.849", "Ge 2.849 -0.020 2.849", "Ge 2.849 0.020 -2.849", "Ge 2.849 2.849 -0.020", "Ge 2.849 -2.849 0.020", "Ge -2.849 0.020 2.849", "Ge -2.849 -0.020 -2.849", "Ge -2.849 2.849 0.020", "Ge -2.849 -2.849 -0.020"]}, "lattice_strain": {"method": "r²SCAN in VASP 6.6.1 (our patched build): the doped cell's stress, less the undoped cell's and corrected for the plane waves' cutoff and the forces left on its atoms, over the host's stiffness. This is the strain that would free the cell, to first order, averaged over the dopant's orientations. It includes the free carriers' own effect. The bands below are at the undoped lattice, and the gap's further change is the undoped host's under this strain, in r²SCAN.", "known_error": "Against measured lattices, for 17 dopants in Si, Ge, diamond, GaAs, GaSb and two oxides, the median error in the strain over the dopants' density was 0.25 Å³, or 9%, with every sign right, which passed our check. In those oxides, Nb's in SrTiO₃ was 1% too large, and Sn's in In₂O₃ 37% too small. It has no layered host.", "mean_linear_strain_percent": 0.223, "linear_strain_over_the_dopants'_density_ang3": 3.26, "gap's_further_change_eV": -0.023}, "bands": {"method": "Each method is a self-consistent run in VASP 6.6.1 (our patched build) on the structure above, with a Gaussian smearing of 0.08 eV and no spin–orbit coupling. Our own script unfolds its orbitals by projecting them on the host's Bloch states. A doped cell's band edge is where most of the weight of the host's edge state has gone, so the dopant's own states may lie in the gap beyond it. Where the dopant splits degenerate states, an edge or valley is the mean of those that fold onto one k-point of the cell. Changes are from the same cell with no dopant, and an edge's own shift is against the mean potential at the cores of the host's atoms beyond the dopant's neighbours. A share on an atom is that of the weight within all the atoms' spheres. Carriers count as free where over half of their orbital (or 35%, if that gives a whole number of them) lies on the host's few states nearest the edge, or nearly all on its nearest dozen, and the edge itself holds some. Two filled orbitals that share one such state evenly count as one. The plane waves reach 330 eV, with the PAW files Ge_GW and Mg_GW. The undoped host's Fermi surface for that many carriers comes from fine k-meshes of its primitive cell, in the same method, at 0 K, and gives the rigid bands' values. The unfolded band's shift and slope at 4 pairs of k-points then give the values with the dopant, and those with the same carriers in a uniform background in its place. Those points lie away from the array's Bragg planes, on HSE06's surface for the nearest of 0.5, 1, 2 or 3 carriers in the cell. An ordered array also slows an orbital just by mixing in the host's states that it folds nearby, as a random alloy wouldn't. So the slope is divided by that which the same mixture of up to 14 of the nearest would have in the rigid bands. The Fermi level and the edges keep the array's repulsion between those states, except among nearly level ones, whose mean is taken. The optical mass is ne²/ε₀ωp², with ωp unscreened, so a measured plasma edge lies lower by about √ε∞. It has no enhancement by phonons. None of these functionals has the carriers' dynamical screening, which narrows a real doped crystal's gap, and only the hybrid has part of their exchange. The absorption edge is the lowest vertical transition that the carriers don't block, whether or not it's allowed, with no excitons or band tails. The band that holds no carriers is taken to shift as its edge does. The array folds host states near the valence edge onto each other, and the dopant's self-consistent potential mixes them. The scattering potential is the root-mean-square matrix element between those that first become nearly level, about 0.38 eV from the edge and 0.55 Å⁻¹ apart, times the cell's volume. Where a second band is nearly level at the same wavevector, the mean includes the element with it too, which may be zero by symmetry. In the Born approximation the rate of scattering between them goes as its square. It isn't a mobility, and says nothing of scattering between other states. It's left out where the dopant mixes them strongly with further levels.", "known_error": "The masses missed our check against measured plasma energies: for 10 pairs of host and dopant, HSE06's median error was 32%, and the meta-GGAs' 19 to 34%. In HSE06, Mo in In₂O₃ got no mass, and counts as a miss. P in Ge was within 1%, Sn in In₂O₃ about 10% too light, C in GaAs 45% too heavy, and Nb in SrTiO₃ 65% too light. Two labs' masses for Al in ZnO themselves differ by a factor of 1.8. The rise of the absorption edge, or of the Fermi level over the valence edge, missed our check: for 10 donors in oxides and GaN, HSE06's was always above the measured one, by a median of 0.24 eV, or 82%, and the meta-GGAs' by 0.23 to 0.29 eV. It had the right order in 39 of the 41 pairs of one lab's samples that differ by over 0.05 eV. The gap's narrowing by carriers missed our check: for Si in β-Ga₂O₃ and Zn in GaAs, HSE06 gave only about 12% of that inferred from measurements, and the meta-GGAs about 5%. In our tests on F in ZnO and Al in Si, a cutoff of 620 eV with finer grids moved the meta-GGAs' change of gap, Fermi level and mass by at most 1%. For Al in 54 atoms of Si, a finer k-mesh moved HSE06's by 3%, 1% and under 1%. The array's shape matters. For 147 dopants in two shapes of cell, scaled to one concentration, r²SCAN's change of gap differed by a median of 0.012 eV (28% of it), and for one in ten by over 0.04 eV, or more than its own size. Between two shapes of cell, for 120 donors and acceptors in r²SCAN, the dopant's effect on the Fermi level differed by a median of 0.006 eV (2% of its depth), and for one in ten by over 0.04 eV (9%). Its effect on the mass differed by under 4% of the mass for nine in ten.", "HSE06, a screened hybrid": {"k_mesh": "2×2×2, shifted off Γ", "spin": "It was run without spin.", "outcome": "Each dopant gives 2 free holes to the host's valence band, or 1.4×10²¹ cm⁻³.", "undoped_gap_eV": 0.734, "gap_change_eV": -0.185, "conduction_edge": {"shift_eV": 0.071, "weight_kept_percent": 91, "on_the_dopant_percent": 0.1, "split_between": [{"shift_eV": 0.043, "weight_percent": 73}, {"shift_eV": 0.309, "weight_percent": 11}]}, "valence_edge": {"shift_eV": 0.256, "weight_kept_percent": 84, "on_the_dopant_percent": 1.5, "split_between": [{"shift_eV": -0.687, "weight_percent": 14}, {"shift_eV": 0.256, "weight_percent": 84}]}, "next_valleys": [{"band": "conduction", "at": "Γ", "from_the_edge_when_undoped_eV": -0.042, "change_eV": 0.008}, {"band": "conduction", "at": "0.81 of the way from Γ to X", "from_the_edge_when_undoped_eV": 0.322, "change_eV": -0.01}], "free_holes": {"with_the_dopant": {"fermi_level_below_the_valence_edge_eV": 0.403, "fermi_level_below_the_conduction_edge_eV": 0.952, "optical_mass_in_electron_masses": 0.349, "unscreened_plasma_energy_eV": 2.32}, "undoped_in_a_uniform_background": {"gap_change_eV": -0.029, "fermi_level_below_the_valence_edge_eV": 0.495, "absorption_edge's_rise_eV": 0.821, "optical_mass_in_electron_masses": 0.311, "unscreened_plasma_energy_eV": 2.46}, "undoped_with_rigid_bands": {"fermi_level_below_the_valence_edge_eV": 0.489, "absorption_edge's_rise_eV": 0.867, "optical_mass_in_electron_masses": 0.314, "unscreened_plasma_energy_eV": 2.45, "states_at_the_fermi_level_per_eV_cm3": 4.7e+21}}, "band_at_the_fermi_surface": {"slope_over_the_undoped_band's": 0.9, "at_each_pair_of_k_points": [0.9, 0.9, 0.9], "with_only_the_seven_nearest_put_down_to_the_array": 0.8, "with_the_array's_own_slowing": 0.71, "weight_kept_percent": 61, "on_the_dopant_percent": 2.6, "mostly_in_its_shell": "p", "on_the_replaced_atom_when_undoped_percent": 1.6}, "scattering_potential_for_holes_eV_ang3": 170.0, "notes": ["At some of the sampled k-points the unfolded band isn't well defined, and the values rest on the others.", "The dopant's effect on the Fermi level's depth is uncertain, as another method's note shows.", "The mass with the dopant is rough, and may change much with the cell, since the band keeps only 61% of its weight at the sampled k-points.", "It's given no absorption edge with the dopant, since the conduction band wasn't followed at that transition's k-point.", "In this method the undoped conduction band has another state 0.03 eV further into the gap than the edge that is followed, and so a narrower gap than is given."]}, "r²SCAN, a meta-GGA": {"k_mesh": "6×6×6, shifted off Γ", "spin": "It was run without spin.", "outcome": "Each dopant gives 2 free holes to the host's valence band, or 1.4×10²¹ cm⁻³.", "undoped_gap_eV": 0.448, "gap_change_eV": -0.127, "conduction_edge": {"shift_eV": 0.077, "weight_kept_percent": 90, "on_the_dopant_percent": 0.2, "split_between": [{"shift_eV": 0.049, "weight_percent": 72}, {"shift_eV": 0.315, "weight_percent": 12}]}, "valence_edge": {"shift_eV": 0.204, "weight_kept_percent": 84, "on_the_dopant_percent": 1.3, "split_between": [{"shift_eV": -0.686, "weight_percent": 13}, {"shift_eV": 0.204, "weight_percent": 84}]}, "next_valleys": [{"band": "conduction", "at": "Γ", "from_the_edge_when_undoped_eV": -0.062, "change_eV": 0.011}, {"band": "conduction", "at": "0.81 of the way from Γ to X", "from_the_edge_when_undoped_eV": 0.346, "change_eV": -0.012}], "free_holes": {"with_the_dopant": {"fermi_level_below_the_valence_edge_eV": 0.403, "fermi_level_below_the_conduction_edge_eV": 0.724, "optical_mass_in_electron_masses": 0.355, "unscreened_plasma_energy_eV": 2.3}, "undoped_in_a_uniform_background": {"gap_change_eV": 0.015, "fermi_level_below_the_valence_edge_eV": 0.491, "absorption_edge's_rise_eV": 0.883, "optical_mass_in_electron_masses": 0.314, "unscreened_plasma_energy_eV": 2.45}, "undoped_with_rigid_bands": {"fermi_level_below_the_valence_edge_eV": 0.495, "absorption_edge's_rise_eV": 0.891, "optical_mass_in_electron_masses": 0.312, "unscreened_plasma_energy_eV": 2.46, "states_at_the_fermi_level_per_eV_cm3": 4.8e+21}, "rigid_bands'_change_with_spin_orbit_coupling": {"fermi_level's_depth_eV": 0.092, "optical_mass_percent": 10}}, "band_at_the_fermi_surface": {"slope_over_the_undoped_band's": 0.88, "at_each_pair_of_k_points": [0.88, 0.88, 0.88], "with_only_the_seven_nearest_put_down_to_the_array": 0.78, "with_the_array's_own_slowing": 0.7, "weight_kept_percent": 61, "on_the_dopant_percent": 2.5, "mostly_in_its_shell": "p", "on_the_replaced_atom_when_undoped_percent": 1.6}, "scattering_potential_for_holes_eV_ang3": 160.0, "notes": ["At some of the sampled k-points the unfolded band isn't well defined, and the values rest on the others.", "The dopant's effect on the Fermi level's depth is uncertain. Against the uniform background it's -0.09 eV by the sampled k-points, but -0.14 eV by the two cells' own k-meshes, of a depth of 0.40 eV.", "The mass with the dopant is rough, and may change much with the cell, since the band keeps only 61% of its weight at the sampled k-points.", "It's given no absorption edge with the dopant, since the conduction band wasn't followed at that transition's k-point.", "In this method the undoped conduction band has another state 0.06 eV further into the gap than the edge that is followed, and so a narrower gap than is given."]}, "TASK, a meta-GGA made for band gaps": {"k_mesh": "6×6×6, shifted off Γ", "spin": "It was run without spin.", "outcome": "Each dopant gives 2 free holes to the host's valence band, or 1.4×10²¹ cm⁻³.", "undoped_gap_eV": 0.785, "gap_change_eV": -0.135, "conduction_edge": {"shift_eV": 0.087, "weight_kept_percent": 91, "on_the_dopant_percent": 0.1, "split_between": [{"shift_eV": 0.053, "weight_percent": 72}, {"shift_eV": 0.36, "weight_percent": 12}]}, "valence_edge": {"shift_eV": 0.222, "weight_kept_percent": 85, "on_the_dopant_percent": 1.1, "split_between": [{"shift_eV": -0.766, "weight_percent": 13}, {"shift_eV": 0.222, "weight_percent": 85}]}, "next_valleys": [{"band": "conduction", "at": "Γ", "from_the_edge_when_undoped_eV": -0.077, "change_eV": 0.017}, {"band": "conduction", "at": "0.81 of the way from Γ to X", "from_the_edge_when_undoped_eV": 0.439, "change_eV": -0.026}], "free_holes": {"with_the_dopant": {"fermi_level_below_the_valence_edge_eV": 0.439, "fermi_level_below_the_conduction_edge_eV": 1.089, "optical_mass_in_electron_masses": 0.34, "unscreened_plasma_energy_eV": 2.36}, "undoped_in_a_uniform_background": {"gap_change_eV": 0.017, "fermi_level_below_the_valence_edge_eV": 0.539, "absorption_edge's_rise_eV": 0.937, "optical_mass_in_electron_masses": 0.296, "unscreened_plasma_energy_eV": 2.53}, "undoped_with_rigid_bands": {"fermi_level_below_the_valence_edge_eV": 0.543, "absorption_edge's_rise_eV": 0.943, "optical_mass_in_electron_masses": 0.294, "unscreened_plasma_energy_eV": 2.53, "states_at_the_fermi_level_per_eV_cm3": 4.4e+21}}, "band_at_the_fermi_surface": {"slope_over_the_undoped_band's": 0.86, "at_each_pair_of_k_points": [0.86, 0.87, 0.86], "with_only_the_seven_nearest_put_down_to_the_array": 0.77, "with_the_array's_own_slowing": 0.69, "weight_kept_percent": 61, "on_the_dopant_percent": 2.2, "mostly_in_its_shell": "p", "on_the_replaced_atom_when_undoped_percent": 1.6}, "scattering_potential_for_holes_eV_ang3": 170.0, "notes": ["At some of the sampled k-points the unfolded band isn't well defined, and the values rest on the others.", "The dopant's effect on the Fermi level's depth is uncertain. Against the uniform background it's -0.10 eV by the sampled k-points, but -0.15 eV by the two cells' own k-meshes, of a depth of 0.44 eV.", "The mass with the dopant is rough, and may change much with the cell, since the band keeps only 61% of its weight at the sampled k-points.", "It's given no absorption edge with the dopant, since the conduction band wasn't followed at that transition's k-point.", "In this method the undoped conduction band has another state 0.08 eV further into the gap than the edge that is followed, and so a narrower gap than is given."]}, "LAK, a meta-GGA made for gaps and bonding": {"k_mesh": "6×6×6, shifted off Γ", "spin": "It was run without spin.", "outcome": "Each dopant gives 2 free holes to the host's valence band, or 1.4×10²¹ cm⁻³.", "undoped_gap_eV": 0.754, "gap_change_eV": -0.15, "conduction_edge": {"shift_eV": 0.073, "weight_kept_percent": 91, "on_the_dopant_percent": 0.1, "split_between": [{"shift_eV": 0.045, "weight_percent": 81}, {"shift_eV": 0.311, "weight_percent": 10}]}, "valence_edge": {"shift_eV": 0.223, "weight_kept_percent": 84, "on_the_dopant_percent": 1.5, "split_between": [{"shift_eV": -0.657, "weight_percent": 15}, {"shift_eV": 0.223, "weight_percent": 84}]}, "next_valleys": [{"band": "conduction", "at": "Γ", "from_the_edge_when_undoped_eV": 0.032, "change_eV": -0.003}, {"band": "conduction", "at": "0.81 of the way from Γ to X", "from_the_edge_when_undoped_eV": 0.301, "change_eV": -0.006}], "free_holes": {"with_the_dopant": {"fermi_level_below_the_valence_edge_eV": 0.388, "fermi_level_below_the_conduction_edge_eV": 0.992, "optical_mass_in_electron_masses": 0.374, "unscreened_plasma_energy_eV": 2.24}, "undoped_in_a_uniform_background": {"gap_change_eV": 0.007, "fermi_level_below_the_valence_edge_eV": 0.483, "absorption_edge's_rise_eV": 0.828, "optical_mass_in_electron_masses": 0.325, "unscreened_plasma_energy_eV": 2.41}, "undoped_with_rigid_bands": {"fermi_level_below_the_valence_edge_eV": 0.486, "absorption_edge's_rise_eV": 0.845, "optical_mass_in_electron_masses": 0.323, "unscreened_plasma_energy_eV": 2.42, "states_at_the_fermi_level_per_eV_cm3": 4.9e+21}}, "band_at_the_fermi_surface": {"slope_over_the_undoped_band's": 0.86, "at_each_pair_of_k_points": [0.86, 0.86, 0.86], "with_only_the_seven_nearest_put_down_to_the_array": 0.76, "with_the_array's_own_slowing": 0.67, "weight_kept_percent": 58, "on_the_dopant_percent": 2.9, "mostly_in_its_shell": "p", "on_the_replaced_atom_when_undoped_percent": 1.6}, "scattering_potential_for_holes_eV_ang3": 170.0, "notes": ["At some of the sampled k-points the unfolded band isn't well defined, and the values rest on the others.", "The dopant's effect on the Fermi level's depth is uncertain. Against the uniform background it's -0.10 eV by the sampled k-points, but -0.14 eV by the two cells' own k-meshes, of a depth of 0.39 eV.", "The mass with the dopant is rough, and may change much with the cell, since the band keeps only 58% of its weight at the sampled k-points.", "It's given no absorption edge with the dopant, since the conduction band wasn't followed at that transition's k-point."]}, "agreement": "The methods agree on the number of free carriers. At the undoped lattice the gap narrows in HSE06, r²SCAN, TASK and LAK. Against the rigid bands', the optical mass rises in HSE06, r²SCAN, TASK and LAK."}, "run_times": ["PBEsol relaxation of a doped cell in VASP, 6 runs (64 atoms): 144 to 459 s each on 8 vCPUs (AMD EPYC, Intel Xeon).", "r²SCAN relaxation of a doped cell in VASP (64 atoms): 508 s on 16 vCPUs (Intel Xeon).", "r²SCAN relaxation of a doped cell in VASP (64 atoms): 638 s on 32 vCPUs (Intel Xeon).", "r²SCAN bands of the doped cell in VASP (64 atoms): 437 s on 32 vCPUs (AMD EPYC).", "r²SCAN stress of the doped cell in VASP (64 atoms): 406 s on 16 vCPUs (Intel Xeon).", "r²SCAN stress of the undoped cell in VASP (64 atoms): 479 s on 16 vCPUs (AMD EPYC).", "r²SCAN bands of the undoped cell in VASP (64 atoms): 235 s on 32 vCPUs (AMD EPYC).", "r²SCAN bands of the undoped cell with carriers in a uniform background in VASP (64 atoms): 211 s on 32 vCPUs (Intel Xeon).", "TASK bands of the doped cell in VASP (64 atoms): 360 s on 32 vCPUs (Intel Xeon).", "TASK bands of the undoped cell in VASP (64 atoms): 486 s on 32 vCPUs (AMD EPYC).", "TASK bands of the undoped cell with carriers in a uniform background in VASP (64 atoms): 221 s on 32 vCPUs (AMD EPYC).", "LAK bands of the doped cell in VASP (64 atoms): 306 s on 32 vCPUs (AMD EPYC).", "LAK bands of the undoped cell in VASP (64 atoms): 354 s on 32 vCPUs (AMD EPYC).", "LAK bands of the undoped cell with carriers in a uniform background in VASP (64 atoms): 315 s on 32 vCPUs (AMD EPYC).", "HSE06 bands of the doped cell in VASP (64 atoms): 2,124 s on 32 vCPUs (Intel Xeon).", "HSE06 bands of the undoped cell in VASP (64 atoms): 1,483 s on 32 vCPUs (AMD EPYC).", "HSE06 bands of the undoped cell with carriers in a uniform background in VASP (64 atoms): 1,227 s on 32 vCPUs (Intel Xeon)."]}